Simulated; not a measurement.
{"material": "amorphous Zr₀.₈Ga₀.₂O₁.₉ on 4H-SiC", "family": "amorphous insulators on GaN and silicon carbide", "design": {"channel": "4H-SiC", "host": "Zr", "guest": "Ga", "share": 0.2, "nitrogen": 0}, "what": "one periodic stack of amorphous Zr₀.₈Ga₀.₂O₁.₉ and 4H-SiC(0001), with two interfaces", "formula": "Ga6Zr24C120H24O69Si120", "method": "Quenched from the melt with the learned potential PET-MAD, and partly relaxed in r²SCAN with the channel's inner planes held. The barriers use this stack's line-up, HSE06 edges for the channel, and dielectric-dependent PBE0 edges for the vibrating glass. The channel is two mirrored halves, whose backs are capped with hydrogen and face each other across a gap.", "check_against_measurements": {"summary": "Barriers for holes were compared with 18 photoemission values from three groups, mostly of simple oxides on GaN. A change of insulator within one group's values was 0.63 eV off, against 1.03 eV for predicting no change, but among the metal oxides alone it was hardly better than predicting no change. Barriers for electrons failed the same check (1.6 eV off, no better than no change), and oxynitrides, the interface's own dipole and the other properties are unchecked.", "properties": {"barrier for holes": {"bar": "missed, with an error in a change of 0.63 eV, where 0.5 was allowed and predicting no change gives 1.03", "least_change_taken_as_resolved": "0.65 eV"}}, "failed": {"barrier for electrons": "an error in a change of 1.63 eV, against a bar of 0.50 and 1.60 for predicting no change"}}, "known_limit": "Against 12 measured cases on GaN and SiC, ten of this method's conduction edges were within about 0.8 eV, as often high as low. MgO's was about 3 eV too low, and that of an oxide of Al and Ti 1.5 eV too high. So a change in the barrier for electrons between insulators was no better than predicting none.", "caveats": ["By our own rule, a cell is partly crystallised if its cations' strongest Bragg peak is over half a perfect crystal's. Glassy ones have 0.15 to 0.4 of it, and some lie between.", "The hybrid's gaps of these glasses can miss those of real films by about 2 eV either way. Silica's is 9.9 eV against a measured 8.9 (Afanas'ev and Stesmans, 2000), and MgO's barriers on GaN are 2.3 eV for holes and 0.1 for electrons, against a measured 1.2 and 2.8 (Supardan and colleagues, 2019)."], "quench_ps": 13.8, "partly_crystallised": false, "strongest_bragg_peak_of_the_cations": 0.335, "barriers_ev": {"electrons": 0.377, "holes": 2.02}, "r2scan_gap_at_one_k_point_ev": 2.872, "largest_force_left_ev_angstrom": 0.074, "structure_from_learned_potential": {"lattice_angstrom": [[9.228, 5.328, 0.0], [-9.228, 5.328, 0.0], [0.0, 0.0, 43.67]], "sites_fractional": [["Si", 0.9977, 0.5032, 0.6274], ["Si", 0.1642, 0.8333, 0.6287], ["Si", 0.9969, 0.9997, 0.6279], ["Si", 0.1691, 0.3347, 0.6277], ["Si", 0.3288, 0.668, 0.6282], ["Si", 0.3334, 0.17, 0.6289], ["Si", 0.4993, 0.5052, 0.6282], ["Si", 0.6654, 0.8343, 0.6267], ["Si", 0.4972, 0.0001, 0.6268], ["Si", 0.6659, 0.3328, 0.6267], ["Si", 0.8295, 0.6654, 0.6275], ["Si", 0.8308, 0.1663, 0.6265], ["C", 0.1644, 0.6679, 0.6132], ["C", 0.3304, 0.0014, 0.614], ["C", 0.1655, 0.1668, 0.6138], ["C", 0.332, 0.5024, 0.6134], ["C", 0.497, 0.8326, 0.6132], ["C", 0.4998, 0.3367, 0.6139], ["C", 0.6653, 0.6679, 0.6129], ["C", 0.8317, 0.0009, 0.6127], ["C", 0.6651, 0.1666, 0.6124], ["C", 0.8315, 0.5002, 0.6127], ["C", 0.9978, 0.833, 0.614], ["C", 0.0002, 0.3349, 0.614], ["Si", 0.1664, 0.667, 0.57], ["Si", 0.3324, 0.0003, 0.5704], ["Si", 0.1665, 0.1666, 0.5703], ["Si", 0.3331, 0.5005, 0.5701], ["Si", 0.4992, 0.8329, 0.5699], ["Si", 0.4999, 0.3341, 0.5703], ["Si", 0.6663, 0.6665, 0.5699], ["Si", 0.833, 0.0, 0.5697], ["Si", 0.6663, 0.1665, 0.5695], ["Si", 0.8331, 0.5001, 0.5697], ["Si", 0.9997, 0.8332, 0.5704], ["Si", 0.0003, 0.3337, 0.5701], ["C", 0.1667, 0.5, 0.5556], ["C", 0.3333, 0.8333, 0.5556], ["C", 0.1667, 1.0, 0.5556], ["C", 0.3333, 0.3333, 0.5556], ["C", 0.5, 0.6667, 0.5556], ["C", 0.5, 0.1667, 0.5556], ["C", 0.6667, 0.5, 0.5556], ["C", 0.8333, 0.8333, 0.5556], ["C", 0.6667, 1.0, 0.5556], ["C", 0.8333, 0.3333, 0.5556], ["C", 0.0, 0.6667, 0.5556], ["C", 0.0, 0.1667, 0.5556], ["Si", 0.1667, 0.5, 0.5122], ["Si", 0.3333, 0.8333, 0.5122], ["Si", 0.1667, 1.0, 0.5122], ["Si", 0.3333, 0.3333, 0.5122], ["Si", 0.5, 0.6667, 0.5122], ["Si", 0.5, 0.1667, 0.5122], ["Si", 0.6667, 0.5, 0.5122], ["Si", 0.8333, 0.8333, 0.5122], ["Si", 0.6667, 1.0, 0.5122], ["Si", 0.8333, 0.3333, 0.5122], ["Si", 0.0, 0.6667, 0.5122], ["Si", 0.0, 0.1667, 0.5122], ["C", 0.1667, 0.6667, 0.4978], ["C", 0.3333, 0.0, 0.4978], ["C", 0.1667, 0.1667, 0.4978], ["C", 0.3333, 0.5, 0.4978], ["C", 0.5, 0.8333, 0.4978], ["C", 0.5, 0.3333, 0.4978], ["C", 0.6667, 0.6667, 0.4978], ["C", 0.8333, 0.0, 0.4978], ["C", 0.6667, 0.1667, 0.4978], ["C", 0.8333, 0.5, 0.4978], ["C", 0.0, 0.8333, 0.4978], ["C", 0.0, 0.3333, 0.4978], ["Si", 0.1667, 0.6667, 0.4545], ["Si", 0.3333, 0.0, 0.4545], ["Si", 0.1667, 0.1667, 0.4545], ["Si", 0.3333, 0.5, 0.4545], ["Si", 0.5, 0.8333, 0.4545], ["Si", 0.5, 0.3333, 0.4545], ["Si", 0.6667, 0.6667, 0.4545], ["Si", 0.8333, 0.0, 0.4545], ["Si", 0.6667, 0.1667, 0.4545], ["Si", 0.8333, 0.5, 0.4545], ["Si", 0.0, 0.8333, 0.4545], ["Si", 0.0, 0.3333, 0.4545], ["C", 1.0, 0.5, 0.4403], ["C", 0.1667, 0.8333, 0.4403], ["C", 0.0, 0.0, 0.4403], ["C", 0.1667, 0.3333, 0.4403], ["C", 0.3333, 0.6667, 0.4403], ["C", 0.3333, 0.1667, 0.4403], ["C", 0.5, 0.5, 0.4403], ["C", 0.6667, 0.8333, 0.4403], ["C", 0.5, 1.0, 0.4403], ["C", 0.6667, 0.3333, 0.4403], ["C", 0.8333, 0.6667, 0.4403], ["C", 0.8333, 0.1667, 0.4403], ["Si", 1.0, 0.5, 0.3969], ["Si", 0.1667, 0.8333, 0.3969], ["Si", 0.0, 0.0, 0.3969], ["Si", 0.1667, 0.3333, 0.3969], ["Si", 0.3333, 0.6667, 0.3969], ["Si", 0.3333, 0.1667, 0.3969], ["Si", 0.5, 0.5, 0.3969], ["Si", 0.6667, 0.8333, 0.3969], ["Si", 0.5, 1.0, 0.3969], ["Si", 0.6667, 0.3333, 0.3969], ["Si", 0.8333, 0.6667, 0.3969], ["Si", 0.8333, 0.1667, 0.3969], ["C", 0.1667, 0.6667, 0.3825], ["C", 0.3333, 0.0, 0.3825], ["C", 0.1667, 0.1667, 0.3825], ["C", 0.3333, 0.5, 0.3825], ["C", 0.5, 0.8333, 0.3825], ["C", 0.5, 0.3333, 0.3825], ["C", 0.6667, 0.6667, 0.3825], ["C", 0.8333, 0.0, 0.3825], ["C", 0.6667, 0.1667, 0.3825], ["C", 0.8333, 0.5, 0.3825], ["C", 0.0, 0.8333, 0.3825], ["C", 0.0, 0.3333, 0.3825], ["H", 0.1667, 0.6667, 0.358], ["H", 0.3333, 0.0, 0.358], ["H", 0.1667, 0.1667, 0.358], ["H", 0.3333, 0.5, 0.358], ["H", 0.5, 0.8333, 0.358], ["H", 0.5, 0.3333, 0.358], ["H", 0.6667, 0.6667, 0.358], ["H", 0.8333, 0.0, 0.358], ["H", 0.6667, 0.1667, 0.358], ["H", 0.8333, 0.5, 0.358], ["H", 0.0, 0.8333, 0.358], ["H", 0.0, 0.3333, 0.358], ["Si", 0.0023, 0.5016, 0.9979], ["Si", 0.1689, 0.8365, 0.0003], ["Si", 0.006, 0.0058, 0.0012], ["Si", 0.167, 0.3395, 0.0011], ["Si", 0.3334, 0.6708, 0.0004], ["Si", 0.3371, 0.1707, 0.9996], ["Si", 0.5005, 0.5024, 0.9996], ["Si", 0.6662, 0.8306, 0.0004], ["Si", 0.5047, 0.0056, 0.0003], ["Si", 0.6691, 0.3363, 0.9988], ["Si", 0.8365, 0.6717, 0.9993], ["Si", 0.8329, 0.1653, 0.9993], ["C", 0.1665, 0.6681, 0.0141], ["C", 0.3362, 0.0033, 0.0142], ["C", 0.1706, 0.1728, 0.0148], ["C", 0.3347, 0.5048, 0.0145], ["C", 0.5013, 0.8359, 0.0142], ["C", 0.5028, 0.3365, 0.0138], ["C", 0.6682, 0.6667, 0.0145], ["C", 0.8345, 0.9993, 0.014], ["C", 0.6696, 0.1705, 0.0143], ["C", 0.8364, 0.5035, 0.0126], ["C", 0.0028, 0.8371, 0.0145], ["C", 0.9982, 0.3345, 0.0139], ["Si", 0.1664, 0.6665, 0.0575], ["Si", 0.3339, 0.0007, 0.0575], ["Si", 0.1675, 0.1678, 0.0578], ["Si", 0.3336, 0.5009, 0.0577], ["Si", 0.5, 0.8337, 0.0576], ["Si", 0.5007, 0.3339, 0.0573], ["Si", 0.667, 0.6665, 0.0576], ["Si", 0.8334, 0.9998, 0.0575], ["Si", 0.6672, 0.1676, 0.0575], ["Si", 0.834, 0.5006, 0.0568], ["Si", 0.0003, 0.8338, 0.0577], ["Si", 0.9992, 0.3336, 0.0573], ["C", 0.1667, 0.5, 0.0719], ["C", 0.3333, 0.8333, 0.0719], ["C", 0.1667, 1.0, 0.0719], ["C", 0.3333, 0.3333, 0.0719], ["C", 0.5, 0.6667, 0.0719], ["C", 0.5, 0.1667, 0.0719], ["C", 0.6667, 0.5, 0.0719], ["C", 0.8333, 0.8333, 0.0719], ["C", 0.6667, 1.0, 0.0719], ["C", 0.8333, 0.3333, 0.0719], ["C", 0.0, 0.6667, 0.0719], ["C", 0.0, 0.1667, 0.0719], ["Si", 0.1667, 0.5, 0.1153], ["Si", 0.3333, 0.8333, 0.1153], ["Si", 0.1667, 1.0, 0.1153], ["Si", 0.3333, 0.3333, 0.1153], ["Si", 0.5, 0.6667, 0.1153], ["Si", 0.5, 0.1667, 0.1153], ["Si", 0.6667, 0.5, 0.1153], ["Si", 0.8333, 0.8333, 0.1153], ["Si", 0.6667, 1.0, 0.1153], ["Si", 0.8333, 0.3333, 0.1153], ["Si", 0.0, 0.6667, 0.1153], ["Si", 0.0, 0.1667, 0.1153], ["C", 0.1667, 0.6667, 0.1298], ["C", 0.3333, 0.0, 0.1298], ["C", 0.1667, 0.1667, 0.1298], ["C", 0.3333, 0.5, 0.1298], ["C", 0.5, 0.8333, 0.1298], ["C", 0.5, 0.3333, 0.1298], ["C", 0.6667, 0.6667, 0.1298], ["C", 0.8333, 0.0, 0.1298], ["C", 0.6667, 0.1667, 0.1298], ["C", 0.8333, 0.5, 0.1298], ["C", 0.0, 0.8333, 0.1298], ["C", 0.0, 0.3333, 0.1298], ["Si", 0.1667, 0.6667, 0.173], ["Si", 0.3333, 0.0, 0.173], ["Si", 0.1667, 0.1667, 0.173], ["Si", 0.3333, 0.5, 0.173], ["Si", 0.5, 0.8333, 0.173], ["Si", 0.5, 0.3333, 0.173], ["Si", 0.6667, 0.6667, 0.173], ["Si", 0.8333, 0.0, 0.173], ["Si", 0.6667, 0.1667, 0.173], ["Si", 0.8333, 0.5, 0.173], ["Si", 0.0, 0.8333, 0.173], ["Si", 0.0, 0.3333, 0.173], ["C", 1.0, 0.5, 0.1873], ["C", 0.1667, 0.8333, 0.1873], ["C", 0.0, 0.0, 0.1873], ["C", 0.1667, 0.3333, 0.1873], ["C", 0.3333, 0.6667, 0.1873], ["C", 0.3333, 0.1667, 0.1873], ["C", 0.5, 0.5, 0.1873], ["C", 0.6667, 0.8333, 0.1873], ["C", 0.5, 1.0, 0.1873], ["C", 0.6667, 0.3333, 0.1873], ["C", 0.8333, 0.6667, 0.1873], ["C", 0.8333, 0.1667, 0.1873], ["Si", 1.0, 0.5, 0.2306], ["Si", 0.1667, 0.8333, 0.2306], ["Si", 0.0, 0.0, 0.2306], ["Si", 0.1667, 0.3333, 0.2306], ["Si", 0.3333, 0.6667, 0.2306], ["Si", 0.3333, 0.1667, 0.2306], ["Si", 0.5, 0.5, 0.2306], ["Si", 0.6667, 0.8333, 0.2306], ["Si", 0.5, 1.0, 0.2306], ["Si", 0.6667, 0.3333, 0.2306], ["Si", 0.8333, 0.6667, 0.2306], ["Si", 0.8333, 0.1667, 0.2306], ["C", 0.1667, 0.6667, 0.2451], ["C", 0.3333, 0.0, 0.2451], ["C", 0.1667, 0.1667, 0.2451], ["C", 0.3333, 0.5, 0.2451], ["C", 0.5, 0.8333, 0.2451], ["C", 0.5, 0.3333, 0.2451], ["C", 0.6667, 0.6667, 0.2451], ["C", 0.8333, 0.0, 0.2451], ["C", 0.6667, 0.1667, 0.2451], ["C", 0.8333, 0.5, 0.2451], ["C", 0.0, 0.8333, 0.2451], ["C", 0.0, 0.3333, 0.2451], ["H", 0.1667, 0.6667, 0.2696], ["H", 0.3333, 0.0, 0.2696], ["H", 0.1667, 0.1667, 0.2696], ["H", 0.3333, 0.5, 0.2696], ["H", 0.5, 0.8333, 0.2696], ["H", 0.5, 0.3333, 0.2696], ["H", 0.6667, 0.6667, 0.2696], ["H", 0.8333, 0.0, 0.2696], ["H", 0.6667, 0.1667, 0.2696], ["H", 0.8333, 0.5, 0.2696], ["H", 0.0, 0.8333, 0.2696], ["H", 0.0, 0.3333, 0.2696], ["O", 0.9947, 0.5042, 0.6653], ["O", 0.6073, 0.9687, 0.7753], ["O", 0.7939, 0.3948, 0.8894], ["Zr", 0.1996, 0.6277, 0.8105], ["Zr", 0.3673, 0.3423, 0.6971], ["Zr", 0.3377, 0.4536, 0.7659], ["O", 0.0228, 0.3147, 0.8681], ["O", 0.1949, 0.2538, 0.7927], ["O", 0.7345, 0.1397, 0.901], ["O", 0.6942, 0.5212, 0.8354], ["O", 0.6049, 0.6219, 0.8974], ["O", 0.5682, 0.3949, 0.7172], ["O", 0.9696, 0.166, 0.7178], ["O", 0.7891, 0.6958, 0.7781], ["O", 0.9382, 0.9254, 0.7378], ["O", 0.1687, 0.4896, 0.7757], ["Zr", 0.8412, 0.955, 0.6989], ["Zr", 0.6865, 0.8122, 0.7666], ["O", 0.5267, 0.3292, 0.8958], ["O", 0.3287, 0.6766, 0.9618], ["O", 0.4473, 0.0641, 0.9054], ["Zr", 0.2261, 0.3908, 0.8693], ["O", 0.8487, 0.6942, 0.962], ["Zr", 0.0303, 0.1266, 0.7624], ["O", 0.5101, 0.84, 0.9166], ["Ga", 0.5424, 0.2808, 0.7557], ["Zr", 0.1743, 0.716, 0.7024], ["O", 0.3148, 0.8271, 0.797], ["Zr", 0.6399, 0.136, 0.6955], ["O", 0.1907, 0.7026, 0.9079], ["Zr", 0.7693, 0.4969, 0.6968], ["O", 0.3397, 0.1908, 0.666], ["O", 0.8589, 0.9311, 0.9134], ["O", 0.1656, 0.3443, 0.9633], ["Zr", 0.0069, 0.7898, 0.7608], ["Zr", 0.0087, 0.3365, 0.6907], ["O", 0.4956, 0.4014, 0.7804], ["O", 0.7388, 0.1847, 0.8322], ["Zr", 0.9511, 0.4408, 0.7565], ["O", 0.8199, 0.3355, 0.714], ["O", 0.6722, 0.9834, 0.7122], ["Ga", 0.7653, 0.1101, 0.7981], ["O", 0.6732, 0.3266, 0.6645], ["O", 0.0276, 0.021, 0.9631], ["Zr", 0.2699, 0.1258, 0.8107], ["Ga", 0.8334, 0.2614, 0.8672], ["O", 0.3248, 0.6737, 0.6661], ["O", 0.8137, 0.6457, 0.6648], ["Zr", 0.4938, 0.6434, 0.9299], ["O", 0.4909, 0.5165, 0.6659], ["O", 0.4194, 0.1212, 0.7837], ["O", 0.6691, 0.3325, 0.9614], ["O", 0.5126, 0.1245, 0.7304], ["Zr", 0.1116, 0.7783, 0.8739], ["O", 0.387, 0.5263, 0.7204], ["O", 0.9139, 0.2466, 0.7725], ["O", 0.9142, 0.7106, 0.8911], ["O", 0.1632, 0.8221, 0.666], ["O", 0.3109, 0.2633, 0.8493], ["O", 0.1975, 0.857, 0.7373], ["O", 0.1761, 0.3392, 0.6662], ["O", 0.493, 0.6591, 0.778], ["Zr", 0.7239, 0.9875, 0.93], ["Zr", 0.4127, 0.9369, 0.7598], ["O", 0.0168, 0.6216, 0.7824], ["O", 0.1718, 0.8401, 0.9628], ["O", 0.851, 0.994, 0.7906], ["Ga", 0.6889, 0.5118, 0.7945], ["O", 0.6665, 0.8322, 0.6643], ["O", 0.1723, 0.9445, 0.9098], ["O", 0.9464, 0.6332, 0.7228], ["Ga", 0.186, 0.1996, 0.9464], ["Zr", 0.3199, 0.1416, 0.8856], ["O", 0.7359, 0.3925, 0.7707], ["O", 0.0741, 0.6355, 0.8435], ["O", 0.503, 0.0069, 0.6638], ["O", 0.2897, 0.5408, 0.8377], ["O", 0.6776, 0.7526, 0.7215], ["Zr", 0.9669, 0.8451, 0.9314], ["O", 0.4952, 0.5117, 0.9626], ["O", 0.3825, 0.7905, 0.7223], ["O", 0.509, 0.01, 0.9626], ["Zr", 0.7068, 0.5268, 0.8786], ["O", 0.204, 0.2205, 0.9053], ["O", 0.6545, 0.8177, 0.9628], ["Zr", 0.4956, 0.7171, 0.6975], ["O", 0.831, 0.1693, 0.6647], ["O", 0.2469, 0.2608, 0.7355], ["Ga", 0.1659, 0.5462, 0.936], ["O", 0.3316, 0.174, 0.962], ["O", 0.2288, 0.9839, 0.8501], ["Zr", 0.635, 0.2479, 0.9199], ["O", 0.0118, 0.5009, 0.9603], ["O", 0.8202, 0.1441, 0.9623], ["O", 0.2864, 0.5117, 0.9103], ["O", 0.9817, 0.9941, 0.6649], ["Zr", 0.3431, 0.8862, 0.9322], ["O", 0.102, 0.9774, 0.7861], ["O", 0.103, 0.5035, 0.7196]]}, "structure_after_r2scan": {"lattice_angstrom": [[9.228, 5.328, 0.0], [-9.228, 5.328, 0.0], [0.0, 0.0, 43.67]], "sites_fractional": [["Si", 0.9987, 0.5017, 0.6275], ["Si", 0.1649, 0.8316, 0.6288], ["Si", 0.9974, 0.9976, 0.6278], ["Si", 0.1697, 0.3328, 0.6275], ["Si", 0.3296, 0.6663, 0.628], ["Si", 0.3337, 0.1679, 0.6286], ["Si", 0.4996, 0.5031, 0.6281], ["Si", 0.6661, 0.8322, 0.6266], ["Si", 0.4979, 0.9986, 0.6268], ["Si", 0.6664, 0.3308, 0.6267], ["Si", 0.8298, 0.6632, 0.6277], ["Si", 0.8312, 0.1645, 0.6264], ["C", 0.165, 0.6664, 0.6133], ["C", 0.331, 0.9997, 0.614], ["C", 0.1658, 0.1651, 0.6137], ["C", 0.3325, 0.5008, 0.6134], ["C", 0.4979, 0.8313, 0.6133], ["C", 0.5004, 0.3351, 0.6139], ["C", 0.6659, 0.6661, 0.6129], ["C", 0.8322, 0.9993, 0.6128], ["C", 0.6655, 0.1649, 0.6124], ["C", 0.8323, 0.4986, 0.6129], ["C", 0.9983, 0.8311, 0.6141], ["C", 0.0008, 0.3335, 0.6141], ["Si", 0.1664, 0.6666, 0.5701], ["Si", 0.3324, 0.9999, 0.5704], ["Si", 0.1665, 0.1662, 0.5702], ["Si", 0.3332, 0.5002, 0.5701], ["Si", 0.4994, 0.8326, 0.57], ["Si", 0.5001, 0.3338, 0.5703], ["Si", 0.6664, 0.6662, 0.5699], ["Si", 0.833, 0.9997, 0.5697], ["Si", 0.6664, 0.1662, 0.5695], ["Si", 0.8332, 0.4999, 0.5698], ["Si", 0.9998, 0.8327, 0.5704], ["Si", 0.0004, 0.3335, 0.5701], ["C", 0.1667, 0.5, 0.5556], ["C", 0.3333, 0.8333, 0.5556], ["C", 0.1667, 1.0, 0.5556], ["C", 0.3333, 0.3333, 0.5556], ["C", 0.5, 0.6667, 0.5556], ["C", 0.5, 0.1667, 0.5556], ["C", 0.6667, 0.5, 0.5556], ["C", 0.8333, 0.8333, 0.5556], ["C", 0.6667, 1.0, 0.5556], ["C", 0.8333, 0.3333, 0.5556], ["C", 0.0, 0.6667, 0.5556], ["C", 0.0, 0.1667, 0.5556], ["Si", 0.1667, 0.5, 0.5122], ["Si", 0.3333, 0.8333, 0.5122], ["Si", 0.1667, 1.0, 0.5122], ["Si", 0.3333, 0.3333, 0.5122], ["Si", 0.5, 0.6667, 0.5122], ["Si", 0.5, 0.1667, 0.5122], ["Si", 0.6667, 0.5, 0.5122], ["Si", 0.8333, 0.8333, 0.5122], ["Si", 0.6667, 1.0, 0.5122], ["Si", 0.8333, 0.3333, 0.5122], ["Si", 0.0, 0.6667, 0.5122], ["Si", 0.0, 0.1667, 0.5122], ["C", 0.1667, 0.6667, 0.4978], ["C", 0.3333, 0.0, 0.4978], ["C", 0.1667, 0.1667, 0.4978], ["C", 0.3333, 0.5, 0.4978], ["C", 0.5, 0.8333, 0.4978], ["C", 0.5, 0.3333, 0.4978], ["C", 0.6667, 0.6667, 0.4978], ["C", 0.8333, 0.0, 0.4978], ["C", 0.6667, 0.1667, 0.4978], ["C", 0.8333, 0.5, 0.4978], ["C", 0.0, 0.8333, 0.4978], ["C", 0.0, 0.3333, 0.4978], ["Si", 0.1667, 0.6667, 0.4545], ["Si", 0.3333, 0.0, 0.4545], ["Si", 0.1667, 0.1667, 0.4545], ["Si", 0.3333, 0.5, 0.4545], ["Si", 0.5, 0.8333, 0.4545], ["Si", 0.5, 0.3333, 0.4545], ["Si", 0.6667, 0.6667, 0.4545], ["Si", 0.8333, 0.0, 0.4545], ["Si", 0.6667, 0.1667, 0.4545], ["Si", 0.8333, 0.5, 0.4545], ["Si", 0.0, 0.8333, 0.4545], ["Si", 0.0, 0.3333, 0.4545], ["C", 1.0, 0.5, 0.4403], ["C", 0.1667, 0.8333, 0.4403], ["C", 0.0, 0.0, 0.4403], ["C", 0.1667, 0.3333, 0.4403], ["C", 0.3333, 0.6667, 0.4403], ["C", 0.3333, 0.1667, 0.4403], ["C", 0.5, 0.5, 0.4403], ["C", 0.6667, 0.8333, 0.4403], ["C", 0.5, 1.0, 0.4403], ["C", 0.6667, 0.3333, 0.4403], ["C", 0.8333, 0.6667, 0.4403], ["C", 0.8333, 0.1667, 0.4403], ["Si", 1.0, 0.5, 0.3969], ["Si", 0.1667, 0.8333, 0.3969], ["Si", 0.0, 0.0, 0.3969], ["Si", 0.1667, 0.3333, 0.3969], ["Si", 0.3333, 0.6667, 0.3969], ["Si", 0.3333, 0.1667, 0.3969], ["Si", 0.5, 0.5, 0.3969], ["Si", 0.6667, 0.8333, 0.3969], ["Si", 0.5, 1.0, 0.3969], ["Si", 0.6667, 0.3333, 0.3969], ["Si", 0.8333, 0.6667, 0.3969], ["Si", 0.8333, 0.1667, 0.3969], ["C", 0.1667, 0.6667, 0.3825], ["C", 0.3333, 0.0, 0.3825], ["C", 0.1667, 0.1667, 0.3825], ["C", 0.3333, 0.5, 0.3825], ["C", 0.5, 0.8333, 0.3825], ["C", 0.5, 0.3333, 0.3825], ["C", 0.6667, 0.6667, 0.3825], ["C", 0.8333, 0.0, 0.3825], ["C", 0.6667, 0.1667, 0.3825], ["C", 0.8333, 0.5, 0.3825], ["C", 0.0, 0.8333, 0.3825], ["C", 0.0, 0.3333, 0.3825], ["H", 0.1667, 0.6667, 0.358], ["H", 0.3333, 0.0, 0.358], ["H", 0.1667, 0.1667, 0.358], ["H", 0.3333, 0.5, 0.358], ["H", 0.5, 0.8333, 0.358], ["H", 0.5, 0.3333, 0.358], ["H", 0.6667, 0.6667, 0.358], ["H", 0.8333, 0.0, 0.358], ["H", 0.6667, 0.1667, 0.358], ["H", 0.8333, 0.5, 0.358], ["H", 0.0, 0.8333, 0.358], ["H", 0.0, 0.3333, 0.358], ["Si", 0.0012, 0.4993, 0.9982], ["Si", 0.1677, 0.8341, 0.0004], ["Si", 0.0045, 0.0029, 0.0011], ["Si", 0.1654, 0.3366, 0.0011], ["Si", 0.3323, 0.6683, 0.0006], ["Si", 0.336, 0.1685, 0.9998], ["Si", 0.4993, 0.5001, 1.0], ["Si", 0.6649, 0.8283, 0.0005], ["Si", 0.5031, 0.0031, 0.0004], ["Si", 0.6679, 0.3339, 0.9987], ["Si", 0.835, 0.6689, 0.9995], ["Si", 0.8313, 0.1627, 0.9992], ["C", 0.1657, 0.6663, 0.0142], ["C", 0.335, 0.0013, 0.0142], ["C", 0.1693, 0.1702, 0.0147], ["C", 0.3332, 0.5022, 0.0145], ["C", 0.5004, 0.834, 0.0142], ["C", 0.5019, 0.3344, 0.0138], ["C", 0.6672, 0.6647, 0.0146], ["C", 0.8336, 0.9974, 0.0139], ["C", 0.6685, 0.1684, 0.0142], ["C", 0.8352, 0.5012, 0.0127], ["C", 0.0017, 0.8349, 0.0145], ["C", 0.997, 0.332, 0.0139], ["Si", 0.1661, 0.6662, 0.0575], ["Si", 0.3337, 0.0004, 0.0575], ["Si", 0.1672, 0.1673, 0.0578], ["Si", 0.3333, 0.5005, 0.0577], ["Si", 0.4998, 0.8333, 0.0576], ["Si", 0.5005, 0.3334, 0.0572], ["Si", 0.6668, 0.6661, 0.0576], ["Si", 0.8333, 0.9993, 0.0574], ["Si", 0.6671, 0.1672, 0.0574], ["Si", 0.8337, 0.5, 0.0568], ["Si", 0.0001, 0.8334, 0.0577], ["Si", 0.9989, 0.333, 0.0573], ["C", 0.1667, 0.5, 0.0719], ["C", 0.3333, 0.8333, 0.0719], ["C", 0.1667, 1.0, 0.0719], ["C", 0.3333, 0.3333, 0.0719], ["C", 0.5, 0.6667, 0.0719], ["C", 0.5, 0.1667, 0.0719], ["C", 0.6667, 0.5, 0.0719], ["C", 0.8333, 0.8333, 0.0719], ["C", 0.6667, 1.0, 0.0719], ["C", 0.8333, 0.3333, 0.0719], ["C", 0.0, 0.6667, 0.0719], ["C", 0.0, 0.1667, 0.0719], ["Si", 0.1667, 0.5, 0.1153], ["Si", 0.3333, 0.8333, 0.1153], ["Si", 0.1667, 1.0, 0.1153], ["Si", 0.3333, 0.3333, 0.1153], ["Si", 0.5, 0.6667, 0.1153], ["Si", 0.5, 0.1667, 0.1153], ["Si", 0.6667, 0.5, 0.1153], ["Si", 0.8333, 0.8333, 0.1153], ["Si", 0.6667, 1.0, 0.1153], ["Si", 0.8333, 0.3333, 0.1153], ["Si", 0.0, 0.6667, 0.1153], ["Si", 0.0, 0.1667, 0.1153], ["C", 0.1667, 0.6667, 0.1298], ["C", 0.3333, 0.0, 0.1298], ["C", 0.1667, 0.1667, 0.1298], ["C", 0.3333, 0.5, 0.1298], ["C", 0.5, 0.8333, 0.1298], ["C", 0.5, 0.3333, 0.1298], ["C", 0.6667, 0.6667, 0.1298], ["C", 0.8333, 0.0, 0.1298], ["C", 0.6667, 0.1667, 0.1298], ["C", 0.8333, 0.5, 0.1298], ["C", 0.0, 0.8333, 0.1298], ["C", 0.0, 0.3333, 0.1298], ["Si", 0.1667, 0.6667, 0.173], ["Si", 0.3333, 0.0, 0.173], ["Si", 0.1667, 0.1667, 0.173], ["Si", 0.3333, 0.5, 0.173], ["Si", 0.5, 0.8333, 0.173], ["Si", 0.5, 0.3333, 0.173], ["Si", 0.6667, 0.6667, 0.173], ["Si", 0.8333, 0.0, 0.173], ["Si", 0.6667, 0.1667, 0.173], ["Si", 0.8333, 0.5, 0.173], ["Si", 0.0, 0.8333, 0.173], ["Si", 0.0, 0.3333, 0.173], ["C", 1.0, 0.5, 0.1873], ["C", 0.1667, 0.8333, 0.1873], ["C", 0.0, 0.0, 0.1873], ["C", 0.1667, 0.3333, 0.1873], ["C", 0.3333, 0.6667, 0.1873], ["C", 0.3333, 0.1667, 0.1873], ["C", 0.5, 0.5, 0.1873], ["C", 0.6667, 0.8333, 0.1873], ["C", 0.5, 1.0, 0.1873], ["C", 0.6667, 0.3333, 0.1873], ["C", 0.8333, 0.6667, 0.1873], ["C", 0.8333, 0.1667, 0.1873], ["Si", 1.0, 0.5, 0.2306], ["Si", 0.1667, 0.8333, 0.2306], ["Si", 0.0, 0.0, 0.2306], ["Si", 0.1667, 0.3333, 0.2306], ["Si", 0.3333, 0.6667, 0.2306], ["Si", 0.3333, 0.1667, 0.2306], ["Si", 0.5, 0.5, 0.2306], ["Si", 0.6667, 0.8333, 0.2306], ["Si", 0.5, 1.0, 0.2306], ["Si", 0.6667, 0.3333, 0.2306], ["Si", 0.8333, 0.6667, 0.2306], ["Si", 0.8333, 0.1667, 0.2306], ["C", 0.1667, 0.6667, 0.2451], ["C", 0.3333, 0.0, 0.2451], ["C", 0.1667, 0.1667, 0.2451], ["C", 0.3333, 0.5, 0.2451], ["C", 0.5, 0.8333, 0.2451], ["C", 0.5, 0.3333, 0.2451], ["C", 0.6667, 0.6667, 0.2451], ["C", 0.8333, 0.0, 0.2451], ["C", 0.6667, 0.1667, 0.2451], ["C", 0.8333, 0.5, 0.2451], ["C", 0.0, 0.8333, 0.2451], ["C", 0.0, 0.3333, 0.2451], ["H", 0.1667, 0.6667, 0.2696], ["H", 0.3333, 0.0, 0.2696], ["H", 0.1667, 0.1667, 0.2696], ["H", 0.3333, 0.5, 0.2696], ["H", 0.5, 0.8333, 0.2696], ["H", 0.5, 0.3333, 0.2696], ["H", 0.6667, 0.6667, 0.2696], ["H", 0.8333, 0.0, 0.2696], ["H", 0.6667, 0.1667, 0.2696], ["H", 0.8333, 0.5, 0.2696], ["H", 0.0, 0.8333, 0.2696], ["H", 0.0, 0.3333, 0.2696], ["O", 0.9969, 0.5019, 0.6657], ["O", 0.6077, 0.9604, 0.7754], ["O", 0.7917, 0.3869, 0.8896], ["Zr", 0.2016, 0.6207, 0.811], ["Zr", 0.3691, 0.3376, 0.6966], ["Zr", 0.3399, 0.4475, 0.7658], ["O", 0.0225, 0.3078, 0.8687], ["O", 0.1978, 0.2455, 0.792], ["O", 0.7323, 0.132, 0.9009], ["O", 0.6954, 0.5138, 0.8352], ["O", 0.6011, 0.6112, 0.8977], ["O", 0.5697, 0.3865, 0.717], ["O", 0.97, 0.1594, 0.7174], ["O", 0.7913, 0.6897, 0.7783], ["O", 0.9416, 0.9187, 0.7374], ["O", 0.1706, 0.4827, 0.7761], ["Zr", 0.8432, 0.9487, 0.6987], ["Zr", 0.6873, 0.8043, 0.7668], ["O", 0.5254, 0.32, 0.8955], ["O", 0.3271, 0.6725, 0.9618], ["O", 0.4451, 0.0565, 0.9058], ["Zr", 0.2258, 0.3828, 0.8699], ["O", 0.8461, 0.6892, 0.9621], ["Zr", 0.0333, 0.12, 0.7618], ["O", 0.5097, 0.8339, 0.9167], ["Ga", 0.545, 0.2736, 0.7556], ["Zr", 0.1759, 0.7094, 0.7016], ["O", 0.3163, 0.8198, 0.7971], ["Zr", 0.6417, 0.131, 0.6952], ["O", 0.1875, 0.6935, 0.9083], ["Zr", 0.772, 0.4921, 0.6965], ["O", 0.3402, 0.1867, 0.6658], ["O", 0.8561, 0.9211, 0.9135], ["O", 0.1625, 0.3393, 0.9632], ["Zr", 0.0092, 0.783, 0.7606], ["Zr", 0.0103, 0.3311, 0.6905], ["O", 0.4985, 0.3956, 0.7798], ["O", 0.7425, 0.1776, 0.832], ["Zr", 0.9543, 0.4354, 0.7565], ["O", 0.8226, 0.3303, 0.7138], ["O", 0.6742, 0.9782, 0.7117], ["Ga", 0.7673, 0.1028, 0.7976], ["O", 0.6752, 0.323, 0.6644], ["O", 0.0264, 0.016, 0.9627], ["Zr", 0.2702, 0.1163, 0.8108], ["Ga", 0.8326, 0.2548, 0.8675], ["O", 0.3254, 0.6701, 0.6661], ["O", 0.8141, 0.6425, 0.6651], ["Zr", 0.492, 0.6371, 0.9302], ["O", 0.4918, 0.5134, 0.6659], ["O", 0.4202, 0.114, 0.7836], ["O", 0.6676, 0.3293, 0.9613], ["O", 0.516, 0.1172, 0.7308], ["Zr", 0.1098, 0.769, 0.8739], ["O", 0.3916, 0.5222, 0.7206], ["O", 0.9158, 0.2405, 0.7723], ["O", 0.9126, 0.7015, 0.8914], ["O", 0.1642, 0.8194, 0.6662], ["O", 0.3071, 0.2533, 0.8494], ["O", 0.1992, 0.8491, 0.7372], ["O", 0.1768, 0.3362, 0.666], ["O", 0.4942, 0.6519, 0.7786], ["Zr", 0.7243, 0.9814, 0.9301], ["Zr", 0.4126, 0.9282, 0.7596], ["O", 0.0178, 0.6141, 0.7826], ["O", 0.1704, 0.8364, 0.9628], ["O", 0.8529, 0.9868, 0.79], ["Ga", 0.6909, 0.5051, 0.7943], ["O", 0.6677, 0.8285, 0.6642], ["O", 0.1703, 0.9349, 0.9094], ["O", 0.9481, 0.6256, 0.723], ["Ga", 0.1843, 0.1953, 0.9466], ["Zr", 0.3176, 0.1324, 0.8858], ["O", 0.7385, 0.3859, 0.7707], ["O", 0.0737, 0.6257, 0.8437], ["O", 0.5039, 0.0035, 0.6639], ["O", 0.2906, 0.5346, 0.8386], ["O", 0.6787, 0.7474, 0.7216], ["Zr", 0.9665, 0.8373, 0.9316], ["O", 0.4926, 0.5075, 0.9629], ["O", 0.384, 0.7835, 0.7221], ["O", 0.5057, 0.0054, 0.9626], ["Zr", 0.7055, 0.5193, 0.8785], ["O", 0.2013, 0.2109, 0.9054], ["O", 0.6523, 0.8133, 0.9629], ["Zr", 0.4974, 0.7116, 0.6971], ["O", 0.8319, 0.1665, 0.6647], ["O", 0.2461, 0.2562, 0.7348], ["Ga", 0.1636, 0.5374, 0.9366], ["O", 0.33, 0.171, 0.9622], ["O", 0.2292, 0.9751, 0.85], ["Zr", 0.6326, 0.2395, 0.9204], ["O", 0.0105, 0.4974, 0.9606], ["O", 0.818, 0.1396, 0.9621], ["O", 0.284, 0.5035, 0.9108], ["O", 0.9833, 0.991, 0.6648], ["Zr", 0.3411, 0.8781, 0.9326], ["O", 0.1026, 0.969, 0.7861], ["O", 0.1064, 0.4972, 0.7197]]}, "definitions": "The barrier for holes is the channel's valence edge less the insulator's, and that for electrons is the insulator's conduction edge less the channel's. By our own rule, the glass's valence edge passes over one filled level for every 20 anions, which in oxides usually puts it 0.2 to 0.7 eV under the highest, and with nitrogen can put it further. Its conduction edge passes over up to as many empty levels that are spread over fewer than ten atoms.", "run_times": ["r²SCAN and HSE06 on the channel's crystal (8 atoms): 8 s on 16 vCPUs (Intel Xeon).", "melt, quench and vibrations of the glass with PET-MAD, 6 runs (116 atoms): 1,118 to 2,377 s each on 4 vCPUs (AMD EPYC, Intel Xeon).", "r²SCAN relaxation of the glass in the DFT code, 6 runs (116 atoms): 289 to 874 s each on 16 vCPUs (AMD EPYC, Intel Xeon).", "levels of the glass in the DFT code, once with HSE06 and twice with dielectric-dependent PBE0, 6 runs (116 atoms): 383 to 644 s each on 16 vCPUs (AMD EPYC, Intel Xeon).", "melt and quench of the insulator on the channel with PET-MAD, 10 runs (267 atoms): 562 to 1,664 s each on 16 vCPUs (AMD EPYC, Intel Xeon).", "r²SCAN relaxation of the stack in the DFT code, 10 runs (363 atoms): 187 to 596 s each on 16 vCPUs (AMD EPYC, Intel Xeon)."]}